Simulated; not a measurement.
{"formula": "In2Cr3F8", "space_group": "P-1", "property": "orbital make-up of the electronic states", "method": {"name": "r²SCAN+U+rVV10 (U = 1 eV on Cr), with Löwdin's projections of the states", "program": "our DFT code", "known_error": "In our tests on eleven compounds of Cr to Ni, VASP's U, which acts on other orbitals than our DFT code's, gave the d states 1 to 9 points more of the valence edge, in one made the lowest empty state another band's, and moved the d states' centre up by up to 0.4 eV and the anion's p down by up to 0.6 in the five where those were compared, while another choice of orbitals often changes a share by 10 to 60% of itself."}, "notes": ["Our DFT code projects the states on free atoms' orbitals, made orthogonal by Löwdin's method, and our own script averages over energy, so counts and shares are approximate.", "A shell's centre is the mean energy of the middle 80% of its filled states, over all its element's atoms, and its marks are the means around their 10% and 90% points. Its count includes its share of the bonds, so a formally empty shell has one too.", "What a shell has below the lowest energy that is counted, as in the 2s bands of N, O and F, is left out, so its count can be short.", "Energies are from the valence-band top, and states are counted down to −12 eV, or −17 for In 5s. A shell may have gaps between its marks, so its centre is a mean and needn't be a level. Weight in a distant band can pull a mark far out, and the centre too.", "The U lowers the filled states of the shell that it acts on and raises the empty ones, so these figures depend on its size.", "The shares of the highest filled and the lowest empty state are means over any states that are degenerate with them. Those within 0.3 eV can differ, since a flatter band nearby can outweigh that state.", "The rest of the states lies in shells that aren't named, such as most elements' outer s, or in no orbital, as between the atoms. Most metals' empty p shells aren't projected on, so their neighbours' counts and shares take in part of that weight.", "These states are calculated without spin–orbit coupling, which would split In 5p.", "The remaining notes are on the crystal's structure and ground state.", "In our tests on five chlorides and bromides, the gap in r²SCAN with a U was up to 1.5 eV too narrow. We have tested no fluoride, whose gap may be several eV too narrow.", "r²SCAN+U+rVV10 can choose the wrong magnetic order, or give one to a crystal that really has none."], "caution": "The crystal's structure or ground state is in some doubt; see the notes after the results.", "structure": {"cell": {"a": 5.44, "b": 5.856, "c": 7.681, "alpha": 66.29, "beta": 84.86, "gamma": 77.6}, "sites": [["In", "2i", 0.0996, 0.678, 0.5995], ["Cr", "1a", 0, 0, 0], ["Cr", "2i", 0.4672, 0.2513, 0.0614], ["F", "2i", 0.203, 0.8902, 0.8048], ["F", "2i", 0.1727, 0.3642, 0.9003], ["F", "2i", 0.3339, 0.8628, 0.1306], ["F", "2i", 0.2896, 0.3027, 0.2722]], "relaxed_in": "r²SCAN+U+rVV10 (U = 1 eV on Cr)", "starting_structure": "a calculated one from the Alexandria database"}, "values": {"filled_shells": {"In 5s": {"electrons_per_atom": 1.6, "centre_eV": -2.88, "lower_mark_eV": -7.5, "upper_mark_eV": -0.8}, "In 5p": {"electrons_per_atom": 0.7, "centre_eV": -3.9, "lower_mark_eV": -7.3, "upper_mark_eV": -1.0}, "Cr 3d": {"electrons_per_atom": 4.3, "centre_eV": -2.09, "lower_mark_eV": -6.7, "upper_mark_eV": -0.8}, "F 2p": {"electrons_per_atom": 5.6, "centre_eV": -6.14, "lower_mark_eV": -7.5, "upper_mark_eV": -4.6}}, "shares_within_0.3_eV_of_the_valence_band_top_percent": {"Cr 3d": 78, "F 2p": 13, "In 5p": 2, "In 5s": 2, "the rest": 5}, "shares_within_0.3_eV_of_the_conduction_band_bottom_percent": {"In 5p": 72, "Cr 3d": 14, "F 2p": 5, "In 5s": 2, "the rest": 7}, "shares_of_the_highest_filled_state_percent": {"Cr 3d": 77, "F 2p": 13, "In 5s": 3, "In 5p": 2, "the rest": 5}, "shares_of_the_lowest_empty_state_percent": {"In 5p": 77, "Cr 3d": 10, "F 2p": 5, "the rest": 8}}, "ground_state": {"method": "r²SCAN+U+rVV10", "program": "our DFT code", "energy_above_hull_meV_per_atom": 148, "magnetic_order": "antiferromagnetic"}, "notes_on_the_results": {"notes": ["The remaining notes are on the crystal's structure and ground state.", "The crystal's relaxation moved far from the starting structure.", "The lowest calculated mixture of competing phases rests on the fitted energy of Cr, with which that metal's compounds are usually off by 0.1 eV for each of its atoms, and seldom by over 0.3. Alloys and other metal-rich compounds of Cr are left out in r²SCAN+U+rVV10, and one of them might lower the mixture.", "The electrons with a U may settle in several states, and this is the lowest that a search found in this cell."]}, "run_times": {"this_property": ["Our DFT code, r²SCAN+U+rVV10 single point with density of states (26 atoms, 45 k-points, 490-point k-mesh for the density of states, spin-polarised): 3.9 min on 16 vCPUs (AMD EPYC)."]}}